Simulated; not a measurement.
{"formula": "VWN", "space_group": "P4/nmm", "property": "electric field gradients and quadrupole couplings", "method": {"name": "r²SCAN", "program": "dft", "known_error": "In our tests on 74 crystals, 83 quadrupole couplings of various elements lay typically 10% from the measured ones, and within 25% four times in five, though small ones can be far off."}, "notes": ["The gradients are for atoms at rest. Vzz is the tensor's principal value of largest size. A coupling is the size of eQVzz/h, for the isotope's tabulated quadrupole moment Q (Stone, IAEA, INDC(NDS)-0833, 2021).", "Spin–orbit coupling is left out, which can move the gradients at and beside W. In our tests it moved some heavy elements' by next to nothing, and Bi's in Bi₂Se₃ by over half."], "caution": "Some of these results are doubtful; see the notes after them.", "structure": {"origin_choice": 2, "cell": {"a": 2.899, "c": 7.923}, "sites": [["V", "2c", 0.25, 0.25, 0.1472], ["W", "2c", 0.25, 0.25, 0.6193], ["N", "2c", 0.25, 0.25, 0.8789]], "relaxed_in": "r²SCAN", "starting_structure": "a calculated one from the Alexandria database"}, "values": {"sites": {"V": {"Vzz_1e21_V_per_m2": -2.22, "asymmetry": 0.0, "Vzz_axis": "along c (towards a neighbouring N)", "isotope": "51V", "quadrupole_coupling_size_MHz": 2.79, "highest_NQR_line_MHz": 0.597}, "W": {"Vzz_1e21_V_per_m2": null}, "N": {"Vzz_1e21_V_per_m2": -0.17, "asymmetry": 0.0, "isotope": "14N", "quadrupole_coupling_size_MHz": 0.083, "highest_NQR_line_MHz": 0.062}}}, "ground_state": {"method": "r²SCAN", "program": "dft", "energy_above_hull_meV_per_atom": 192, "magnetic_order": "none"}, "notes_on_the_results": {"notes": ["In 10²¹ V/m², Vzz comes out as +0.18 (asymmetry 0.00) at W. That isn't given as a value, since it changes much with the k-points.", "By Löwdin's projections, V's d orbitals hold 3.77 electrons, and dxy + dx²−y² − (dxz + dyz)/2 − dz² is −0.38, with z along the axis of Vzz. These counts move charge from anions to cations, so they compare only between sites with like neighbours, and to about 0.03 electron. A positive imbalance makes Vzz more positive, but uneven p orbitals, which aren't counted, often outweigh it.", "At N, a coarser mesh of k-points may change the gradient by up to a quarter, or by 0.04 × 10²¹ V/m² where it is small."]}, "run_times": {"this_property": ["r²SCAN single point with electric field gradients (6 atoms, 5,600 k-points): 14 s on 16 vCPUs (Intel Xeon).", "r²SCAN single point with electric field gradients (6 atoms, 2,704 k-points): 18 s on 4 vCPUs (Intel Xeon).", "r²SCAN single point (6 atoms, 1,296 k-points): 11 s on 4 vCPUs (Intel Xeon).", "Together these used 5.7 vCPU-minutes."]}}